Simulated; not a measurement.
{"material": "amorphous Ge₁₄As₁₀S₄₆.₄Te₂₉.₆", "family": "chalcogenide glasses", "design": {"Ge": 14, "As": 10, "Sb": 0, "Si": 0, "Ga": 0, "chalcogens": {"S": 61, "Te": 39}}, "nominal_atomic_percent": {"Ge": 14, "As": 10, "S": 46.36, "Te": 29.64}, "method": "A learned potential (a NEP fitted to r²SCAN-D3) cooled 16 melts of about 400 atoms from 1400 K at 0.5 K/ps in LAMMPS. The melts were cooled under 0.1 GPa, which was then released. The densities and neighbours are the potential's, at 300 K, over the 16 that stayed amorphous. The mean coordination counts an atom's neighbours, which lie within 1.18 times the sum of the covalent radii. The neighbours are counted in the same way. The rest are means over small cells, which the potential quenched faster. r²SCAN-D3 in the DFT code relaxed the atoms without spin, in a cell whose volume the potential had set, and HSE06 was run on the result. A gap lies between a cell's highest filled and lowest empty levels at Γ. The gap without tail states leaves about four orbitals per hundred atoms out of each band. The formation energy is from the elements' crystals, with no correction. The quench is many orders of magnitude faster than any real melt's, and the glass has no hydrogen or pores, so a deposited film may be denser or lighter. This composition may crystallise or unmix when it is really melted. In tests r²SCAN-D3 lowered the potential's resting cells by 20 to 75 meV/atom, so the potential's structures are approximate.", "check_against_measurements": {"summary": "This method's density was compared with 44 bulk chalcogenide glasses. It was 5% low on average and 12% low at worst, and a change between any two was off by 4.4% (root mean square). Between like glasses of one series it did no better than keeping the volume of an atom constant. The error follows the composition, for a reason that is unchecked. Ge–As–Se glasses with at most 25% Ge and at least 60% Se were 6 to 10% too light and GeS₂ 12%, while selenides with 33 to 40% Ge were within 2%, glasses with Ga within about 3%, and tellurides 0 to 5% too light. The number density is the same quantity over the known mean mass, so it has the same errors. No deposited film was compared, and nor was any gap, formation energy or coordination number.", "properties": {"density": {"bar": "met", "least_change_taken_as_resolved": "13%"}, "number density": {"bar": "met", "least_change_taken_as_resolved": "13%"}}}, "density_g_per_cm3": {"mean": 3.796, "standard_error": 0.01}, "atoms_per_nm3": {"mean": 32.498, "standard_error": 0.085}, "mean_coordination": {"mean": 2.435, "standard_error": 0.004}, "formation_energy_ev_per_atom": {"mean": -0.08, "standard_error": 0.005}, "r2scan_gap_ev": {"mean": 0.766, "standard_error": 0.116}, "r2scan_gap_without_tail_states_ev": {"mean": 1.498, "standard_error": 0.048}, "hse06_gap_ev": {"mean": 1.116, "standard_error": 0.147}, "hse06_gap_without_tail_states_ev": {"mean": 1.972, "standard_error": 0.054}, "each_glass_density_g_per_cm3": [3.798, 3.846, 3.779, 3.874, 3.803, 3.805, 3.824, 3.83, 3.783, 3.776, 3.727, 3.779, 3.791, 3.735, 3.752, 3.83], "neighbours": {"As": {"As": {"number": 0.028, "distance_angstrom": 2.554}, "Ge": {"number": 0.003, "distance_angstrom": 2.45}, "S": {"number": 2.562, "distance_angstrom": 2.287}, "Te": {"number": 0.406, "distance_angstrom": 2.703}}, "Ge": {"As": {"number": 0.002, "distance_angstrom": 2.45}, "Ge": {"number": 0.018, "distance_angstrom": 2.759}, "S": {"number": 3.877, "distance_angstrom": 2.244}, "Te": {"number": 0.118, "distance_angstrom": 2.614}}, "S": {"As": {"number": 0.553, "distance_angstrom": 2.287}, "Ge": {"number": 1.17, "distance_angstrom": 2.244}, "S": {"number": 0.046, "distance_angstrom": 2.058}, "Te": {"number": 0.226, "distance_angstrom": 2.463}}, "Te": {"As": {"number": 0.137, "distance_angstrom": 2.703}, "Ge": {"number": 0.056, "distance_angstrom": 2.614}, "S": {"number": 0.354, "distance_angstrom": 2.463}, "Te": {"number": 1.637, "distance_angstrom": 2.845}}}, "small_cells": {"asked": 6, "relaxed": 6, "with_hse06": 6, "whose_relaxation_ended_early": 0, "with_crystalline_order": 0}, "run_times": ["a learned potential's quench at 0.5 K/ps in LAMMPS, 4 melts to a run, 4 runs (399 to 401 atoms): 5,087 to 6,364 s each on 4 vCPUs (AMD EPYC).", "a learned potential's quench of 6 small cells in LAMMPS (80 atoms): 367 s on 4 vCPUs (AMD EPYC).", "r²SCAN-D3 relaxation, 6 runs (78 to 82 atoms): 122 to 375 s each on 16 vCPUs (AMD EPYC).", "r²SCAN-D3 single point, 6 runs (78 to 82 atoms): 7 to 15 s each on 16 vCPUs (AMD EPYC, Intel Xeon).", "HSE06 single point, 6 runs (78 to 82 atoms): 32 to 45 s each on 16 vCPUs (AMD EPYC, Intel Xeon)."]}